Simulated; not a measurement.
{"formula": "Hf3ZrAl8", "space_group": "R3m", "property": "electric field gradients and quadrupole couplings", "method": {"name": "r²SCAN", "program": "dft", "known_error": "In our tests on 74 crystals, 83 quadrupole couplings of various elements lay typically 10% from the measured ones, and within 25% four times in five, though small ones can be far off."}, "notes": ["The gradients are for atoms at rest. Vzz is the tensor's principal value of largest size. A coupling is the size of eQVzz/h, for the isotope's tabulated quadrupole moment Q (Stone, IAEA, INDC(NDS)-0833, 2021). A site's number counts its element's sites in the structure's order.", "Spin–orbit coupling is left out, which can move the gradients at and beside Hf. In our tests it moved some heavy elements' by next to nothing, and Bi's in Bi₂Se₃ by over half."], "caution": "Some of these results are doubtful; see the notes after them.", "structure": {"cell": {"a": 5.269, "c": 25.788}, "sites": [["Hf", "3a", 0, 0, 0], ["Hf", "3a", 0, 0, 0.1249], ["Hf", "3a", 0, 0, 0.4993], ["Zr", "3a", 0, 0, 0.625], ["Al", "3a", 0, 0, 0.3124], ["Al", "3a", 0, 0, 0.8123], ["Al", "9b", 0.1665, 0.8335, 0.3958], ["Al", "9b", 0.1667, 0.8333, 0.8954]], "relaxed_in": "r²SCAN", "starting_structure": "a calculated one from the Alexandria database"}, "values": {"sites": {"Hf1": {"Vzz_1e21_V_per_m2": -0.46, "asymmetry": 0.0, "isotope": "177Hf", "quadrupole_coupling_size_MHz": 37.1, "highest_NQR_line_MHz": 7.95}, "Hf2": {"Vzz_1e21_V_per_m2": -0.48, "asymmetry": 0.0, "isotope": "177Hf", "quadrupole_coupling_size_MHz": 39.4, "highest_NQR_line_MHz": 8.44}, "Hf3": {"Vzz_1e21_V_per_m2": 0.63, "asymmetry": 0.0, "isotope": "177Hf", "quadrupole_coupling_size_MHz": 50.9, "highest_NQR_line_MHz": 10.9}, "Zr": {"Vzz_1e21_V_per_m2": 0.28, "asymmetry": 0.0, "isotope": "91Zr", "quadrupole_coupling_size_MHz": 1.21, "highest_NQR_line_MHz": 0.363}, "Al1": {"Vzz_1e21_V_per_m2": 0.64, "asymmetry": 0.0, "Vzz_axis": "along c", "isotope": "27Al", "quadrupole_coupling_size_MHz": 2.26, "highest_NQR_line_MHz": 0.677}, "Al2": {"Vzz_1e21_V_per_m2": 0.5, "asymmetry": 0.0, "Vzz_axis": "along c", "isotope": "27Al", "quadrupole_coupling_size_MHz": 1.79, "highest_NQR_line_MHz": 0.536}, "Al3": {"Vzz_1e21_V_per_m2": 0.58, "asymmetry": 0.32, "Vzz_axis": "at 35° to its shortest bond (to Al)", "isotope": "27Al", "quadrupole_coupling_size_MHz": 2.05, "highest_NQR_line_MHz": 0.605}, "Al4": {"Vzz_1e21_V_per_m2": 0.58, "asymmetry": 0.11, "Vzz_axis": "at 34° to its shortest bond (to Al)", "isotope": "27Al", "quadrupole_coupling_size_MHz": 2.07, "highest_NQR_line_MHz": 0.618}}}, "ground_state": {"method": "r²SCAN", "program": "dft", "energy_above_hull_meV_per_atom": 5, "magnetic_order": "none"}, "notes_on_the_results": {"notes": ["By Löwdin's projections, Al1's p orbital along the axis of Vzz holds 0.69 electrons, and the two across it 0.83 each on average; Al3's p orbital along the axis of Vzz holds 0.68 electrons, and the two across it 0.83 each on average; Al4's p orbital along the axis of Vzz holds 0.69 electrons, and the two across it 0.83 each on average. These counts move charge from anions to cations, so they compare only between sites with like neighbours, and to about 0.03 electron. In our tests an imbalance of under 0.2 electron followed the gradient poorly.", "At Hf1, Hf2, Hf3 and Zr, a coarser mesh of k-points may change the gradient by up to a quarter, or by 0.04 × 10²¹ V/m² where it is small."]}, "run_times": {"this_property": ["r²SCAN single point with electric field gradients (12 atoms, 864 k-points): 14 s on 16 vCPUs (AMD EPYC).", "r²SCAN single point with electric field gradients (12 atoms, 500 k-points): 28 s on 4 vCPUs (AMD EPYC).", "r²SCAN single point (12 atoms, 500 k-points): 39 s on 4 vCPUs (AMD EPYC).", "Together these used 8.2 vCPU-minutes."]}}